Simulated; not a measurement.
{"formula": "KNaMoO2F4", "space_group": "P4/nmm", "property": "surface energy and band edges", "of": {"face": "(0 0 1)", "termination": "O, with Na at 1.46 Å beneath it as cut"}, "method": {"name": "r²SCAN on a slab, with HSE06 for the band edges that are marked so", "program": "dft", "known_error": "In our tests on ten faces, ionisation energies were on average 0.4 eV off in HSE06 and 0.8 in r²SCAN, and up to 1.1 and 1.7 too low (MgO), and seven faces' affinities 0.3 and 0.4 eV off on average, and up to 0.9 and 1.2; the surface energy is untested."}, "notes": ["The band edges are the crystal's own, and leave out the face's states in the gap.", "The cut breaks 5.6 Na–O (2.27 Å) bonds per nm², for the two new faces together.", "The slab is bare and stoichiometric. A learned potential (PET-OMat) chose its cut and starting positions, from which r²SCAN relaxed it, with its middle held. A reconstruction may have been missed.", "The remaining notes are on the crystal's structure and ground state.", "The gap in r²SCAN is typically 20 to 30% too narrow, by our tests."], "values": {"surface_energy_J_per_m2": 0.23, "ionisation_energy_eV": 8.03, "electron_affinity_eV": 6.06, "ionisation_energy_hse06_eV": 8.98, "electron_affinity_hse06_eV": 5.62, "gap_at_face_eV": 1.62, "filled_surface_states_above_valence_top_eV": 0.35, "tensile_surface_stress_averaged_over_directions_N_per_m": 0.2, "outer_atoms_move_out_from_slab_middle_A": {"O": 0.01}}, "structure": {"origin_choice": 2, "cell": {"a": 5.953, "c": 8.307}, "sites": [["K", "2a", 0.75, 0.25, 0], ["Na", "2c", 0.25, 0.25, 0.2755], ["Mo", "2c", 0.25, 0.25, 0.7593], ["O", "2c", 0.25, 0.25, 0.5489], ["O", "2c", 0.25, 0.25, 0.9789], ["F", "8j", 0.0206, 0.0206, 0.7673]], "relaxed_in": "r²SCAN", "starting_structure": "a calculated one from the Materials Project", "slab": {"atoms": 54, "thickness_A": 24.9, "surface_cell": {"a": 5.95, "b": 5.95, "gamma": 90.0}}}, "ground_state": {"method": "r²SCAN", "program": "dft", "energy_above_hull_meV_per_atom": 158, "magnetic_order": "none"}, "run_times": {"this_property": ["The learned potential PET-OMat, first guess at the structure, which DFT may not use (18 atoms): 12 s on 4 vCPUs (Intel Xeon).", "The learned potential PET-OMat, screening and relaxations of candidate slabs, 3 runs (at most 128 atoms): from 90 s (1 face) to 17 min (12 faces) on 16 vCPUs, summing to 22 min.", "r²SCAN relaxation in a fixed cell, 7 runs (cell with vacuum): from 11 s (36 atoms, 9 k-points, 6 steps) to 2.4 min (126 atoms, 4 k-points, 17 steps) on 16 vCPUs (AMD EPYC), summing to 7.2 min.", "r²SCAN single point, 8 runs (cell with vacuum): from 11 s (54 atoms, 4 k-points) to 92 s (126 atoms, 4 k-points) on 16 vCPUs (AMD EPYC), summing to 4.6 min.", "r²SCAN single point, 5 runs: from 13 s (18 atoms, 48 k-points) to 35 s (36 atoms, 16 k-points, cell with vacuum) on 4 vCPUs, summing to 1.8 min.", "r²SCAN single point with band energies, 3 runs (cell with vacuum): from 23 s (54 atoms, 16 k-points, bands at 17 k-points) to 1.8 min (126 atoms, 4 k-points, bands at 14 k-points) on 16 vCPUs (AMD EPYC), summing to 3.0 min.", "r²SCAN single point with band energies (18 atoms, 32 k-points, bands at 1 k-point): 12 s on 4 vCPUs (AMD EPYC).", "HSE06 single point (18 atoms, 32 k-points): 19 s on 16 vCPUs (AMD EPYC).", "HSE06 single point, 2 runs (cell with vacuum): 24 s (36 atoms, 9 k-points) and 69 s (54 atoms, 4 k-points) on 16 vCPUs (AMD EPYC).", "Together these used 10 vCPU-hours.", "These runs were for 4 cuts of its faces together."]}}